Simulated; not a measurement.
{"material": "amorphous SiO₂/largely crystalline HfO₂ with an oxide layer of 75% P and 25% Nb", "family": "dipole layers between amorphous silica and largely crystalline hafnia", "design": {"dopant": "Nb", "codopant": "P", "share": 75}, "added_cations_1e14_per_cm2": {"Nb": 1.81, "P": 5.44}, "method": "Learned potentials made this structure. NEP89 quenched the two films, and PET-MAD relaxed them, and then, with every mass set to 25 u, melted the middle of the stack at 5000 K, held it at 3200 K for 4.5 ps, cooled it to 1400 K in 9 ps and then to 100 K, and relaxed it. r²SCAN at 500 eV (PAW, Γ point, dipole correction) then relaxed it for up to 12 steps, towards 0.12 eV/Å. Atoms tagged 0 stayed where the potentials put them, and those tagged 2 moved as one body. The undoped stacks' and crystalline oxides' values were calculated beforehand in the DFT code, with the same PAW files. A threshold shift is the vacuum step of a blank, which is the same stack with a layer of HfO₂, less this stack's. Each film's order is measured by the strongest Bragg peak of its outermost 12 cations, which is 1 in a perfect crystal. With only that many atoms, even a glass has a sizeable peak by chance. They are mostly atoms that are held during the melt, so either film can be less ordered nearer the layer. A cell counts only if a chain of bonds to oxygen joins the silica to the hafnia. By our own rule, a bond is within 1.25 times the sum of two covalent radii, or 3.1 Å for Ag, Cd, Hg, Tl, Pb, Bi and Po. This test wasn't applied to the blank's cells, or to those of the check against measurements. In trials with P alone, no chain of bonds joined the silica to the hafnia in 3 of 16 cells. The shift of such a cell is that of two separate faces with the oxide between them, and not of a bonded gate stack.", "check_against_measurements": "This method missed its check: for six elements, differences between mean shifts were 0.32 V off, where 0.25 was allowed and predicting no change gives 0.44. That supports a large change's direction, and not its size. The other quantities are unchecked. No measured shift was compared for Nb. No measured shift was compared for P.", "limits": "There is no silicon channel, gate metal or fixed charge, and the layer was put at the interface by hand. The potentials have no explicit long-range electrostatics. PET-MAD's energies favour large dipoles more than r²SCAN's do, so it probably exaggerates differences between layers. The slab's free faces can set its gap. The melt's height is fixed by an assumed volume for each oxide, which the added thickness mostly repeats.", "zero_of_the_shifts": "The blank only adds HfO₂ to HfO₂, which should shift nothing, yet its vacuum step lies 0.26 ± 0.05 V from that of the stack with no layer, for an unknown cause. So the zero of these shifts is unsure by about that much, and those from the blank were mostly more negative than the measured ones.", "threshold_shift_of_all_cells_V": {"mean": -0.595, "standard_error": 0.086, "cells": 114, "mean_from_the_stack_with_no_layer": -0.318}, "r2SCAN": {"vacuum_step_hafnia_less_silica_eV": 0.192, "slab_gap_eV": 3.604, "highest_filled_state_shares": {"Si": 0.0, "O": 0.95, "Hf": 0.05, "Nb": 0.0, "P": 0.0}, "lowest_empty_state_shares": {"Si": 0.0, "O": 0.33, "Hf": 0.02, "Nb": 0.61, "P": 0.03}, "threshold_shift_V": -1.735, "largest_force_left_eV_per_angstrom": 0.836, "dopants": {"Nb": {"effective_coordination_number": 4.23, "oxygen_bond_angstrom": 1.873, "share_of_its_oxygens_on_Si": 0.0, "share_of_its_oxygens_on_Hf": 0.44}, "P": {"effective_coordination_number": 3.95, "oxygen_bond_angstrom": 1.535, "share_of_its_oxygens_on_Si": 0.0, "share_of_its_oxygens_on_Hf": 0.79}}, "strongest_Bragg_peak_of_the_outermost": {"Hf": 1.0, "Si": 0.54}, "fewest_bonds_to_cut_to_part_the_films": 2, "Si_O_Si_bridges": 48, "oxygens_on_one_Si": 0, "O_O_bonds": 0}, "structure_from_the_learned_potentials": {"cell_angstrom": [10.5, 10.5, 30.0], "elements": "Si O Si Si Si O O O O Si O O Si O O O O O Si O O Si O O Si Si O Si O Si O O O O Si O O Si O Si O O O Si Si O Si Si Si O Si O O O Si O O O O O O O O Si O O O O O Si O O Hf O Hf O O O O O O Hf O O O Hf Hf O Hf O O Hf Hf Hf O O Hf O Hf O O Hf Hf Hf O Hf O O O Hf O O Hf Hf Hf O O O O O O Hf O O Hf O O O O O O O O O O Hf O O Hf Hf O O O O O O Nb O O O O P O P O O O P P P O O O O O O Nb O O O P O", "tags": "0000100111000100000111001101100111011011100001101100001110011011110010002212121222122121222221112111211221222211221221211221112222211111121111111111111111111111111111111111", "positions_angstrom": [[8.664, 9.329, 6.113], [10.185, 8.838, 6.052], [7.684, 6.596, 5.966], [7.259, 2.282, 8.392], [7.867, 8.821, 11.506], [2.057, 10.131, 6.034], [5.978, 1.662, 7.598], [2.622, 5.461, 11.0], [4.298, 7.3, 11.848], [2.797, 2.384, 8.944], [9.453, 3.037, 5.119], [3.985, 9.291, 7.509], [4.941, 5.082, 6.139], [10.085, 10.38, 9.317], [10.035, 4.465, 7.368], [1.264, 8.725, 8.098], [8.048, 9.364, 7.633], [1.68, 3.224, 8.165], [7.469, 8.053, 8.432], [1.198, 8.564, 12.655], [3.577, 7.304, 9.347], [2.023, 9.89, 12.038], [6.226, 5.941, 5.623], [8.746, 0.332, 5.503], [5.277, 4.342, 9.036], [3.897, 6.306, 10.586], [8.416, 2.32, 7.277], [9.118, 0.754, 10.304], [4.172, 3.18, 9.193], [5.539, 1.998, 6.052], [4.389, 0.881, 5.782], [0.314, 6.108, 12.16], [0.084, 7.983, 10.339], [7.825, 1.392, 9.6], [3.386, 0.126, 6.823], [2.218, 2.01, 10.389], [0.442, 4.869, 9.822], [2.026, 5.938, 5.987], [8.513, 10.293, 11.446], [4.844, 8.861, 11.679], [6.766, 3.712, 8.98], [6.88, 1.986, 5.13], [7.811, 8.13, 5.365], [4.512, 8.522, 8.81], [0.859, 4.606, 8.282], [10.07, 1.873, 10.955], [1.068, 2.088, 11.513], [1.22, 8.806, 6.476], [1.106, 4.991, 11.303], [5.157, 5.348, 10.304], [9.922, 4.499, 5.739], [8.8, 5.603, 5.344], [1.813, 5.718, 7.588], [5.887, 7.891, 8.292], [10.462, 7.647, 11.923], [1.086, 3.589, 12.107], [6.374, 8.929, 12.178], [4.932, 5.23, 7.743], [3.539, 5.602, 5.521], [1.927, 9.753, 10.431], [1.484, 0.835, 12.492], [0.9, 5.006, 5.223], [4.786, 9.414, 10.16], [0.7, 9.222, 9.494], [7.777, 8.159, 10.019], [3.57, 9.531, 12.533], [4.967, 3.49, 5.828], [1.839, 7.519, 5.734], [8.946, 7.968, 12.385], [8.409, 1.913, 5.706], [7.998, 6.759, 7.58], [3.024, 1.074, 8.067], [6.175, 5.252, 23.355], [7.287, 3.502, 23.064], [7.004, 10.497, 20.567], [10.008, 0.0, 22.867], [4.489, 1.621, 16.864], [7.618, 1.753, 24.878], [5.96, 0.22, 18.997], [4.809, 1.75, 24.83], [10.007, 3.495, 22.863], [3.511, 10.5, 24.454], [8.916, 6.02, 15.635], [2.039, 10.499, 23.062], [7.289, 0.004, 23.065], [2.192, 6.432, 17.314], [0.924, 1.749, 23.344], [8.614, 1.462, 20.745], [0.925, 8.75, 23.346], [2.367, 8.751, 24.876], [2.366, 1.752, 24.87], [8.763, 3.5, 24.452], [0.925, 5.248, 23.345], [10.155, 0.024, 20.656], [8.484, 10.032, 18.982], [9.072, 7.624, 18.879], [6.176, 8.754, 23.353], [1.801, 5.126, 18.804], [9.65, 7.408, 20.818], [6.411, 5.964, 16.18], [4.759, 0.002, 22.871], [4.611, 7.645, 20.425], [2.434, 1.47, 15.769], [8.762, 0.002, 24.454], [7.62, 5.251, 24.881], [1.024, 9.336, 16.685], [10.061, 1.751, 24.823], [4.81, 5.251, 24.829], [2.038, 7.0, 23.063], [6.173, 1.753, 23.354], [3.724, 9.226, 19.842], [10.162, 3.131, 18.933], [3.512, 6.999, 24.455], [3.509, 3.5, 24.454], [4.023, 0.306, 18.711], [10.006, 6.999, 22.863], [4.809, 8.749, 24.826], [4.768, 7.788, 14.763], [2.366, 5.25, 24.875], [0.334, 0.686, 18.735], [6.086, 1.72, 21.294], [8.765, 7.0, 24.454], [7.619, 8.756, 24.88], [0.582, 1.786, 21.24], [9.604, 3.193, 20.854], [5.923, 5.118, 21.222], [4.758, 7.0, 22.87], [10.061, 5.248, 24.82], [4.758, 3.5, 22.871], [2.038, 3.502, 23.058], [10.061, 8.745, 24.822], [8.647, 9.03, 21.178], [8.636, 5.112, 20.58], [6.042, 8.814, 21.251], [1.165, 7.905, 18.037], [5.475, 7.66, 16.656], [0.797, 5.292, 21.095], [7.287, 7.003, 23.07], [3.077, 7.564, 13.986], [4.81, 3.173, 20.693], [1.978, 7.932, 15.532], [7.998, 5.122, 17.862], [1.089, 0.247, 15.183], [2.518, 0.014, 17.302], [6.52, 0.953, 15.423], [2.58, 3.3, 14.778], [6.957, 5.229, 19.553], [9.344, 1.758, 17.04], [1.247, 2.444, 17.148], [8.941, 1.96, 14.112], [5.989, 3.715, 19.119], [2.147, 5.321, 20.279], [3.678, 1.845, 19.797], [0.074, 2.006, 17.988], [3.948, 7.275, 17.793], [7.236, 8.449, 17.382], [2.822, 6.672, 20.483], [8.555, 8.813, 18.016], [2.492, 4.787, 15.109], [5.082, 0.58, 15.88], [6.046, 6.828, 19.203], [7.586, 3.843, 15.786], [1.226, 5.192, 15.871], [5.103, 9.747, 16.615], [9.511, 9.218, 16.893], [3.612, 5.345, 16.003], [8.12, 2.072, 15.592], [4.089, 0.589, 14.716], [3.069, 4.241, 20.764], [2.612, 5.63, 13.771], [7.816, 5.357, 16.329], [0.638, 8.722, 21.082]]}, "structure_after_r2SCAN": {"cell_angstrom": [10.5, 10.5, 30.0], "elements": "Si O Si Si Si O O O O Si O O Si O O O O O Si O O Si O O Si Si O Si O Si O O O O Si O O Si O Si O O O Si Si O Si Si Si O Si O O O Si O O O O O O O O Si O O O O O Si O O Hf O Hf O O O O O O Hf O O O Hf Hf O Hf O O Hf Hf Hf O O Hf O Hf O O Hf Hf Hf O Hf O O O Hf O O Hf Hf Hf O O O O O O Hf O O Hf O O O O O O O O O O Hf O O Hf Hf O O O O O O Nb O O O O P O P O O O P P P O O O O O O Nb O O O P O", "tags": "0000100111000100000111001101100111011011100001101100001110011011110010002212121222122121222221112111211221222211221221211221112222211111121111111111111111111111111111111111", "positions_angstrom": [[8.664, 9.329, 6.113], [10.185, 8.838, 6.052], [7.684, 6.596, 5.966], [7.259, 2.282, 8.392], [7.866, 8.829, 11.5], [2.057, 10.131, 6.034], [5.978, 1.662, 7.598], [2.611, 5.48, 10.938], [4.328, 7.33, 11.877], [2.791, 2.381, 8.955], [9.453, 3.037, 5.119], [3.985, 9.291, 7.509], [4.941, 5.082, 6.139], [10.124, 10.398, 9.308], [10.035, 4.465, 7.368], [1.264, 8.725, 8.098], [8.048, 9.364, 7.633], [1.68, 3.224, 8.165], [7.469, 8.053, 8.432], [1.079, 8.629, 12.649], [3.584, 7.315, 9.364], [2.008, 9.864, 12.092], [6.226, 5.941, 5.623], [8.746, 0.332, 5.503], [5.267, 4.35, 9.05], [3.898, 6.33, 10.615], [8.416, 2.32, 7.277], [9.148, 0.761, 10.296], [4.169, 3.181, 9.187], [5.539, 1.998, 6.052], [4.389, 0.881, 5.782], [0.266, 6.109, 12.126], [0.059, 7.984, 10.326], [7.846, 1.39, 9.583], [3.386, 0.126, 6.823], [2.213, 2.003, 10.389], [0.44, 4.854, 9.819], [2.026, 5.938, 5.987], [8.538, 10.29, 11.424], [4.831, 8.926, 11.682], [6.755, 3.711, 8.969], [6.88, 1.986, 5.13], [7.811, 8.13, 5.365], [4.512, 8.522, 8.81], [0.859, 4.606, 8.282], [10.074, 1.895, 10.95], [1.074, 2.087, 11.531], [1.22, 8.806, 6.476], [1.108, 5.004, 11.314], [5.154, 5.364, 10.31], [9.922, 4.499, 5.739], [8.8, 5.603, 5.344], [1.813, 5.718, 7.588], [5.887, 7.891, 8.292], [10.444, 7.664, 11.926], [1.109, 3.594, 12.107], [6.371, 8.979, 12.146], [4.932, 5.23, 7.743], [3.539, 5.602, 5.521], [1.95, 9.723, 10.463], [1.477, 0.832, 12.49], [0.9, 5.006, 5.223], [4.787, 9.431, 10.143], [0.722, 9.218, 9.518], [7.771, 8.165, 10.009], [3.592, 9.587, 12.551], [4.967, 3.49, 5.828], [1.839, 7.519, 5.734], [8.908, 7.948, 12.376], [8.409, 1.913, 5.706], [7.998, 6.759, 7.58], [3.024, 1.074, 8.067], [6.595, 5.601, 23.548], [7.707, 3.851, 23.258], [7.446, 10.811, 20.732], [10.428, 0.349, 23.06], [4.886, 1.823, 17.131], [8.037, 2.102, 25.072], [6.365, 0.474, 19.184], [5.228, 2.099, 25.024], [10.427, 3.844, 23.056], [3.931, 10.848, 24.647], [9.6, 6.473, 16.156], [2.459, 10.848, 23.255], [7.708, 0.354, 23.258], [2.608, 6.545, 17.265], [1.343, 2.098, 23.537], [9.062, 1.825, 20.882], [1.345, 9.099, 23.54], [2.786, 9.1, 25.07], [2.786, 2.101, 25.063], [9.183, 3.849, 24.645], [1.345, 5.597, 23.538], [10.605, 0.387, 20.869], [8.935, 10.373, 19.136], [9.595, 7.977, 19.065], [6.596, 9.103, 23.546], [2.268, 5.427, 18.913], [10.068, 7.766, 21.017], [7.047, 6.297, 16.183], [5.179, 0.352, 23.064], [5.202, 7.738, 20.757], [2.929, 1.617, 15.928], [9.182, 0.351, 24.647], [8.039, 5.6, 25.074], [1.501, 9.447, 16.641], [10.48, 2.1, 25.016], [5.229, 5.6, 25.023], [2.457, 7.349, 23.256], [6.592, 2.102, 23.547], [4.284, 9.197, 19.871], [10.728, 3.474, 19.112], [3.931, 7.348, 24.648], [3.929, 3.849, 24.647], [4.431, 0.374, 18.909], [10.426, 7.348, 23.056], [5.229, 9.098, 25.02], [5.313, 7.976, 14.847], [2.786, 5.598, 25.069], [0.843, 1.022, 19.005], [6.526, 2.02, 21.487], [9.185, 7.349, 24.648], [8.039, 9.105, 25.074], [1.022, 2.134, 21.45], [10.073, 3.54, 21.024], [6.258, 5.668, 21.396], [5.178, 7.349, 23.063], [10.481, 5.597, 25.013], [5.178, 3.849, 23.065], [2.458, 3.85, 23.252], [10.481, 9.094, 25.016], [9.073, 9.381, 21.359], [8.99, 5.387, 20.755], [6.49, 9.117, 21.444], [1.668, 8.02, 17.991], [6.014, 7.932, 16.74], [1.218, 5.583, 21.219], [7.707, 7.352, 23.264], [3.678, 7.335, 14.193], [5.105, 3.292, 20.868], [2.39, 8.032, 15.44], [8.322, 5.309, 18.037], [1.636, 0.424, 15.22], [2.944, 0.091, 17.409], [7.037, 1.364, 15.813], [2.94, 3.352, 14.754], [7.317, 5.478, 19.743], [9.924, 2.091, 17.234], [1.846, 2.646, 17.358], [9.429, 2.1, 14.323], [6.314, 3.95, 19.405], [2.575, 5.558, 20.402], [4.052, 1.864, 20.092], [0.639, 2.312, 18.21], [4.418, 7.239, 17.557], [7.763, 8.744, 17.529], [3.36, 6.818, 20.692], [9.057, 9.15, 18.188], [2.673, 4.835, 14.907], [5.596, 0.89, 16.125], [6.458, 7.085, 19.259], [8.363, 4.26, 15.79], [1.598, 5.157, 15.946], [5.607, 9.998, 16.752], [10.039, 9.56, 17.081], [3.911, 5.649, 15.496], [8.689, 2.416, 15.812], [4.687, 0.93, 14.897], [3.382, 4.361, 20.827], [2.554, 5.588, 13.561], [8.419, 5.696, 16.534], [1.065, 9.056, 21.261]]}, "notes_on_the_results": {"note": "This is one small cell. Its step scatters from cell to cell by 0.6 to 1.2 V, depending on the layer, so only the mean of many is a prediction. A state's shares are as the DFT code divides it among the atoms, and another division would give other shares. In 30 of the 114 cells in the mean, cutting 3 bonds or fewer would part the two films. The other 84 have a mean shift of −0.62 ± 0.10 V."}, "run_times": ["melt and quench of 2 cells with the learned potential PET-MAD, 64 runs (172 atoms): 2,128 to 6,033 s each on 4 vCPUs (AMD EPYC, Intel Xeon).", "r²SCAN relaxation, 127 runs (172 atoms): 105 to 955 s each on 16 vCPUs (AMD EPYC, Intel Xeon).", "HSE06 single point, 3 runs (172 atoms): 422 to 523 s each on 16 vCPUs (AMD EPYC, Intel Xeon)."]}